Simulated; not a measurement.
{"formula": "La2YBi3", "space_group": "Immm", "property": "electric field gradients and quadrupole couplings", "method": {"name": "r²SCAN+rVV10", "program": "dft", "known_error": "In our tests on 74 crystals, 83 quadrupole couplings of various elements lay typically 10% from the measured ones, and within 25% four times in five, though small ones can be far off."}, "notes": ["The gradients are for atoms at rest. Vzz is the tensor's principal value of largest size. A coupling is the size of eQVzz/h, for the isotope's tabulated quadrupole moment Q (Stone, IAEA, INDC(NDS)-0833, 2021, and for Bi arXiv:2503.19488). A site's number counts its element's sites in the structure's order. The gradients are calculated with harder PAW data than usual, which can change the gradients at elements other than Bi by about a tenth.", "Spin–orbit coupling is left out, which can move the gradients at and beside Bi. In our tests it moved some heavy elements' by next to nothing, and Bi's in Bi₂Se₃ by over half."], "caution": "Some of these results are doubtful; see the notes after them.", "structure": {"cell": {"a": 4.609, "b": 6.534, "c": 13.803}, "sites": [["La", "4i", 0, 0, 0.3318], ["Y", "2a", 0, 0, 0], ["Bi", "2d", 0.5, 0, 0.5], ["Bi", "4j", 0.5, 0, 0.1598]], "relaxed_in": "r²SCAN+rVV10", "starting_structure": "a calculated one from the Alexandria database"}, "values": {"sites": {"La": {"Vzz_1e21_V_per_m2": -0.92, "asymmetry": 0.35, "isotope": "139La", "quadrupole_coupling_size_MHz": 4.61, "highest_NQR_line_MHz": 0.975}, "Y": {"Vzz_1e21_V_per_m2": 1.81, "asymmetry": 0.08}, "Bi1": {"Vzz_1e21_V_per_m2": 13.9, "asymmetry": 0.1, "Vzz_axis": "along b (towards a neighbouring Y)", "isotope": "209Bi", "quadrupole_coupling_size_MHz": 142, "highest_NQR_line_MHz": 23.6}, "Bi2": {"Vzz_1e21_V_per_m2": -4.99, "asymmetry": 0.13, "Vzz_axis": "along b (towards a neighbouring La)", "isotope": "209Bi", "quadrupole_coupling_size_MHz": 50.9, "highest_NQR_line_MHz": 8.47}}}, "ground_state": {"method": "r²SCAN+rVV10", "program": "dft", "energy_above_hull_meV_per_atom": 14, "magnetic_order": "none"}, "notes_on_the_results": {"notes": ["By Löwdin's projections, Bi1's p orbital along the axis of Vzz holds 1.32 electrons, and the two across it 1.29 each on average; Bi2's p orbital along the axis of Vzz holds 1.29 electrons, and the two across it 1.31 each on average. These counts move charge from anions to cations, so they compare only between sites with like neighbours, and to about 0.03 electron. In our tests an imbalance of under 0.2 electron followed the gradient poorly.", "At La and Y, a coarser mesh of k-points may change the gradient by up to a quarter, or by 0.04 × 10²¹ V/m² where it is small.", "The remaining notes are on the crystal's structure and ground state.", "Another structure of this formula, one from OQMD in space group P-3m1, lies 9 meV per atom below the crystal.", "Spin–orbit coupling takes the ground state's density of states at the Fermi level from 0.10 to 0.16 per eV per atom."]}, "run_times": {"this_property": ["r²SCAN+rVV10 single point with electric field gradients, 2 runs (6 atoms, 800 eV cutoff): 38 s (960 k-points) and 61 s (1,944 k-points) on 16 vCPUs (Intel Xeon).", "r²SCAN+rVV10 single point (6 atoms, 480 k-points): 50 s on 4 vCPUs (Intel Xeon).", "Together these used 30 vCPU-minutes."]}}